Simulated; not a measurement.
{"formula": "LuNiSn4", "space_group": "Cmmm", "property": "optical response and colour of a metal", "method": {"name": "r²SCAN", "program": "dft", "known_error": "In our tests on 21 metals, its reflectance near 633 nm missed the measured one by 4 percentage points in the median, but by 19 to 28 in copper, TiN and AuAl₂, and in an earlier test by 38 in VN."}, "notes": ["The spectrum is that of independent particles, without local fields or spin–orbit coupling. The free electrons' damping isn't calculated, but taken as 0.1 eV. The transitions between bands are smeared by 0.1 eV, and their lifetimes, which would smooth peaks and dips, are left out.", "A reflectance is a flat surface's at normal incidence, and the colour is that of its mirror reflection in daylight. They and ε are means over polarisations. The film is free-standing and has that mean ε, and the sunlight is AM1.5G. The sphere is far smaller than the wavelength, and a value for a range is a mean over photon energy.", "The lowest plasmon is taken as the first energy at which ε₁ rises through zero with an ε₂ under 2, or under 5 if that zero is sharp. The strongest peak of energy loss can lie far higher. Over 8 eV ε₁ often grazes zero, so the plasmon can be many eV wide, and another zero could have counted. Its energy hasn't been tested against measurement.", "The remaining notes are on the crystal's structure and ground state.", "r²SCAN puts grey tin, the reference for Sn, about 0.1 eV per atom too far below white tin, the metal (against the real difference in Mehl et al., arXiv:2010.07168). So a metal's formation energy can be about 0.1 eV too high for each Sn atom, as our fit to measured intermetallics also finds, with a wide scatter. That changes its energy above the hull only where elemental Sn is a competing phase."], "structure": {"cell": {"a": 4.363, "b": 28.274, "c": 4.398}, "sites": [["Lu", "4i", 0, 0.3073, 0], ["Ni", "4j", 0, 0.0524, 0.5], ["Sn", "2a", 0, 0, 0], ["Sn", "2c", 0.5, 0, 0.5], ["Sn", "4i", 0, 0.1094, 0], ["Sn", "4j", 0, 0.2145, 0.5], ["Sn", "4j", 0, 0.3902, 0.5]], "relaxed_in": "r²SCAN", "starting_structure": "a calculated one from the Materials Project"}, "values": {"unscreened_plasma_energy_of_free_electrons_eV": 4.35, "least_unscreened_plasma_energy_over_polarisations_eV": 2.53, "polarisation_of_plasmon_and_onset": "along a", "lowest_plasmon_eV": 14.49, "interband_onset_eV": null, "reflectance_percent": {"450 nm": 57, "550 nm": 61, "633 nm": 64, "650 nm": 65}, "permittivity_at_633_nm": {"ε1": -8.2, "ε2": 25}, "interband_ε2": {"0.5 eV": 86, "0.75 eV": 54, "1 eV": 48, "1.25 eV": 39, "1.5 eV": 34, "2 eV": 24, "3 eV": 18, "5 eV": 7.4}, "plasmonic_quality_−ε1/ε2_at_633_nm": 0.33, "colour_CIELAB": {"L*": 82, "a*": 1, "b*": 3, "C*": 3}, "sunlight_absorbed_by_an_opaque_piece_percent": 34, "daylight_through_a_10_nm_film_percent": 19, "width_of_hyperbolic_range_eV": 0.0, "absorption_of_a_small_sphere_in_water_um2_per_um3": {"400 to 700 nm": 13, "700 to 1350 nm": 3.6}, "mean_interband_ε2_from_800_to_2500_nm": 48}, "ground_state": {"method": "r²SCAN", "program": "dft", "energy_above_hull_meV_per_atom": 68, "magnetic_order": "none"}, "notes_on_the_results": {"notes": ["The free electrons' plasma energy is 4.35 eV (5.3 along a, 2.5 along b and 4.8 along c). The plasmon is given for light polarised along a, where the crystal conducts best. With the transitions between bands, the lowest plasmon lies at 14.49 eV, where that polarisation's ε₁ rises through zero and ε₂, with the free electrons' part, is 0.30.", "For light polarised along a, the ε₂ of the transitions between bands is already over 1 at 0.3 eV, the lowest energy that is looked at, so no onset is given. A clear window, in which it stays under 1 just above the plasmon, is looked for only where the plasmon lies under 5 eV.", "The absorption of a small sphere of it in water has no strong, clear peak between 0.5 and 5 eV, but rises to 67 μm² per μm³ by 5 eV. The sphere's plasmon needs ε₁ near −3.5 and a small ε₂.", "From 0.56 eV to 1.58 eV, ε₁ is negative for one polarisation and positive for another. But to count as hyperbolic it has to be larger in size than ε₂ in both, and no such range is 0.05 eV wide. Within that stretch it comes nearest at 0.84 eV, where ε is −37 + 54i along a, 20 + 47i along b and −33 + 60i along c."]}, "run_times": {"this_property": ["r²SCAN single point with independent-particle optics (12 atoms, 240 k-points, 197 bands, k·p interpolation between the k-points): 5.1 min on 4 vCPUs (AMD EPYC)."]}}